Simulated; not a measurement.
{"formula": "Cs3RuF6", "space_group": "C2/m", "property": "a calculation that gave no result", "of": {"calculation": "magnetocrystalline anisotropy", "settings": {"functional": "r2SCAN", "self-consistent": false}}, "method": {"name": "magnetocrystalline anisotropy, for the crystal as relaxed in r²SCAN", "program": "dft"}, "notes": ["The remaining notes are on the crystal's structure and ground state.", "r²SCAN can choose the wrong magnetic order, or give one to a crystal that really has none."], "caution": "The crystal's structure or ground state is in some doubt; see the notes after the results.", "structure": {"cell": {"a": 11.371, "b": 6.531, "c": 6.947, "beta": 123.33}, "sites": [["Cs", "2a", 0, 0, 0], ["Cs", "4i", 0.2379, 0, 0.7309], ["Ru", "2d", 0, 0.5, 0.5], ["F", "4i", 0.3, 0, 0.2295], ["F", "8j", 0.0447, 0.2825, 0.3441]], "relaxed_in": "r²SCAN", "starting_structure": "a calculated one from the Alexandria database"}, "ground_state": {"method": "r²SCAN", "program": "dft", "energy_above_hull_meV_per_atom": 13, "magnetic_order": "ferromagnetic", "kind_of_order_is_decided_in_this_method": false}, "notes_on_the_results": {"notes": ["The anisotropy is not settled, since second variation couldn't be solved, and self-consistent runs alone aren't made for an order of so low a symmetry. The finest k-mesh has 64 points, with a smearing of 0.05 eV.", "The remaining notes are on the crystal's structure and ground state.", "Learned potentials relaxed some other structures of this formula and put them higher, and DFT didn't calculate them, so one may still be lower.", "The magnetic order is undecided, since the lowest states are too close to rank with confidence.", "Without a U, the gap in r²SCAN of a compound with moments on an open d shell can be several times too narrow.", "The ground state leaves out spin–orbit coupling, which is strong on Ru, and can change or remove the moments, and with them the order and any gap."]}, "run_times": {"this_calculation": ["r²SCAN single point with force-theorem magnetic anisotropy, stopped by an error (10 atoms, 4×4×4 k-mesh, spin-polarised): 24 s on 16 vCPUs (Intel Xeon).", "r²SCAN single point (10 atoms, 4×4×4 k-mesh, spin-polarised): 78 s on 4 vCPUs (Intel Xeon).", "pymatgen, Ewald sums of magnetic dipoles: 1 s on 4 vCPUs (AMD EPYC).", "Together these used 12 vCPU-minutes."]}}